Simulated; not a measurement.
{"formula": "Hf6MnTe2", "space_group": "P-62m", "property": "electric field gradients and quadrupole couplings", "method": {"name": "r²SCAN", "program": "dft", "known_error": "In our tests on 74 crystals, none a known magnet or with a U, 83 quadrupole couplings lay typically 10% from the measured ones, but small ones can be far off, and in four salts with nearly degenerate d orbitals Fe's Mössbauer splittings were mostly 1.6 to 3 times too large."}, "notes": ["Spin–orbit coupling is left out, which can move the gradients at and beside Hf and Te. In our tests it moved some heavy elements' by next to nothing, and Bi's in Bi₂Se₃ by over half.", "The gradients are those of the magnetic state, whose order, uneven filling of the orbitals or slight distortion can give a site a gradient or an asymmetry that the structure's symmetry forbids.", "The remaining notes are on the crystal's structure and ground state.", "r²SCAN can give a metal moments that are too large, or that the real one lacks, and can choose the wrong order."], "caution": "Some of these results are doubtful; see the notes after them.", "structure": {"cell": {"a": 7.687, "c": 3.632}, "sites": [["Hf", "3f", 0.4013, 0, 0], ["Hf", "3g", 0.7595, 0, 0.5], ["Mn", "1a", 0, 0, 0], ["Te", "2d", "1/3", "2/3", 0.5]], "relaxed_in": "r²SCAN", "starting_structure": "a calculated one from the Open Quantum Materials Database"}, "values": {"sites": null}, "ground_state": {"method": "r²SCAN", "program": "dft", "energy_above_hull_meV_per_atom": 35, "magnetic_order": "ferromagnetic"}, "notes_on_the_results": {"notes": ["The gradients are for atoms at rest. Vzz is the tensor's principal value of largest size, in 10²¹ V/m², and η its asymmetry. C_Q is the size of eQVzz/h, for ⁵⁵Mn, which has spin 5/2 and Q = +330 mb (Stone, IAEA, INDC(NDS)-0833, 2021). A site's number counts its element's sites in the structure's order. None is given as a value, since a gradient at Mn didn't settle.", "The gradient at Mn didn't settle, since its Vzz of about −0.13 changes by 0.07 on a coarser mesh of k-points.", "Vzz at other sites: Hf1 −21.6 (with η = 0.82, so of unsure sign), Hf2 −7.85, Te −8.34.", "At another element's site that isn't called unsure, a coarser mesh of k-points may change the gradient by up to a quarter, or by 0.04 × 10²¹ V/m² where it is small."]}, "run_times": {"this_property": ["r²SCAN single point with electric field gradients, 2 runs (9 atoms, spin-polarised): 59 s (1,458 k-points) and 3.8 min (2,783 k-points) on 16 vCPUs."]}}